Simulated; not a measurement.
{"material": "amorphous SiO₂/largely crystalline HfO₂ with an oxide layer of 50% La and 50% Na", "family": "dipole layers between amorphous silica and largely crystalline hafnia", "design": {"dopant": "Na", "codopant": "La", "share": 50}, "added_cations_1e14_per_cm2": {"La": 3.63, "Na": 3.63}, "method": "Learned potentials made this structure. NEP89 quenched the two films, and PET-MAD relaxed them, and then, with every mass set to 25 u, melted the middle of the stack at 5000 K, held it at 3200 K for 4.5 ps, cooled it to 1400 K in 9 ps and then to 100 K, and relaxed it. r²SCAN at 500 eV (PAW, Γ point, dipole correction) then relaxed it for up to 12 steps, towards 0.12 eV/Å. Atoms tagged 0 stayed where the potentials put them, and those tagged 2 moved as one body. The undoped stacks' and crystalline oxides' values were calculated beforehand in the DFT code, with the same PAW files. A threshold shift is the vacuum step of a blank, which is the same stack with a layer of HfO₂, less this stack's.", "check_against_measurements": "This method missed its check: for six elements, differences between mean shifts were 0.32 V off, where 0.25 was allowed and predicting no change gives 0.44. That supports a large change's direction, and not its size. The other quantities are unchecked. No measured shift was compared for Na.", "limits": "There is no silicon channel, gate metal or fixed charge, and the layer was put at the interface by hand. The potentials have no explicit long-range electrostatics. PET-MAD's energies favour large dipoles more than r²SCAN's do, so it probably exaggerates differences between layers. The slab's free faces can set its gap. The melt's height is fixed by an assumed volume for each oxide, which the added thickness mostly repeats.", "note": "This is one small glass. Its step scatters from glass to glass by 0.6 to 1.2 V, depending on the layer, so only the mean of many is a prediction. A state's shares are as the DFT code divides it among the atoms, and another division would give other shares.", "zero_of_the_shifts": "The blank only adds HfO₂ to HfO₂, which should shift nothing, yet its vacuum step lies 0.26 ± 0.05 V from that of the stack with no layer, for an unknown cause. So the zero of these shifts is unsure by about that much, and those from the blank were mostly more negative than the measured ones.", "threshold_shift_of_all_cells_V": {"mean": -1.167, "standard_error": 0.083, "cells": 125, "mean_from_the_stack_with_no_layer": -0.897}, "r2SCAN": {"vacuum_step_hafnia_less_silica_eV": 0.399, "slab_gap_eV": 3.238, "highest_filled_state_shares": {"O": 0.95, "Si": 0.0, "Hf": 0.05, "Na": 0.0, "La": 0.0}, "lowest_empty_state_shares": {"O": 0.59, "Si": 0.38, "Hf": 0.0, "Na": 0.01, "La": 0.02}, "threshold_shift_V": -1.629, "largest_force_left_eV_per_angstrom": 0.1, "dopants": {"La": {"effective_coordination_number": 6.03, "oxygen_bond_angstrom": 2.469, "share_of_its_oxygens_on_Si": 0.48, "share_of_its_oxygens_on_Hf": 0.64}, "Na": {"effective_coordination_number": 3.86, "oxygen_bond_angstrom": 2.399, "share_of_its_oxygens_on_Si": 0.92, "share_of_its_oxygens_on_Hf": 0.62}}, "Si_O_Si_bridges": 38, "oxygens_on_one_Si": 19, "O_O_bonds": 0}, "structure_from_the_learned_potentials": {"cell_angstrom": [10.5, 10.5, 29.0], "elements": "O Si O O Si Si O O O O O Si O Si O Si O O Si O O O O Si Si O Si O Si O Si O O O Si Si O O Si O O O Si O Si O Si Si Si O O O Si Si O O O Si O O O O O O O Si O O O O O O O O O Hf Hf O O O O O O O O Hf O O O O O O O Hf O O O O O O Hf Hf O O O O Hf O Hf Hf O O O Hf Hf O O O O Hf O O O Hf O Hf O O O Hf Hf Hf O Hf O Hf O Hf Hf Hf Hf O O Hf O O O O Na La Na La O O O Na La Na La O", "tags": "1000001100100110001011011011110010101011100100010011000011100010000010102122111222221221122212122111122111111221111212211121222222222211112211111111111111111111", "positions_angstrom": [[8.665, 9.418, 9.713], [5.124, 1.172, 6.313], [5.323, 3.706, 8.651], [8.865, 1.651, 6.016], [7.66, 2.62, 6.535], [10.136, 1.412, 6.986], [5.77, 7.55, 12.64], [5.106, 1.038, 12.97], [8.237, 4.099, 6.282], [4.528, 6.225, 8.657], [7.605, 1.363, 12.261], [8.641, 9.618, 8.143], [7.549, 8.554, 5.291], [2.299, 10.156, 15.464], [2.191, 3.088, 12.284], [0.167, 6.698, 8.677], [8.772, 8.165, 7.441], [3.753, 8.69, 9.118], [2.778, 9.88, 9.404], [9.89, 0.076, 7.864], [9.515, 2.064, 10.714], [5.236, 2.765, 15.256], [0.75, 8.021, 7.881], [9.376, 8.479, 10.837], [8.849, 2.402, 12.264], [2.434, 0.303, 8.177], [6.443, 8.187, 11.369], [10.065, 9.352, 11.972], [2.038, 3.476, 10.756], [3.23, 4.274, 10.0], [5.025, 7.752, 8.702], [9.002, 6.321, 5.473], [5.885, 1.727, 10.362], [10.246, 2.674, 8.015], [6.238, 3.577, 16.277], [6.013, 2.256, 8.848], [6.466, 5.073, 15.732], [3.163, 4.462, 7.254], [0.044, 2.735, 9.661], [0.536, 4.163, 10.364], [6.331, 9.814, 11.426], [3.552, 1.296, 5.933], [1.809, 5.321, 6.952], [2.307, 9.988, 10.848], [9.44, 5.14, 6.501], [1.423, 5.681, 8.504], [2.34, 0.419, 6.567], [2.428, 5.832, 15.886], [8.935, 7.883, 5.832], [7.305, 10.165, 7.418], [8.6, 3.922, 12.538], [1.396, 5.912, 14.614], [4.047, 4.688, 8.646], [1.264, 8.144, 6.332], [5.156, 1.198, 7.951], [0.493, 4.634, 6.231], [6.122, 7.816, 9.831], [6.15, 0.905, 11.77], [9.822, 1.699, 13.401], [9.471, 5.82, 7.978], [0.996, 1.225, 6.161], [10.416, 8.448, 5.428], [1.693, 6.884, 16.891], [2.024, 6.709, 6.085], [6.22, 2.295, 5.823], [6.49, 9.203, 6.37], [7.465, 2.416, 8.139], [5.609, 8.139, 7.226], [10.271, 7.281, 10.133], [2.268, 9.375, 6.044], [1.553, 2.075, 9.941], [5.518, 10.246, 5.636], [4.401, 5.05, 23.659], [5.298, 0.456, 17.22], [6.886, 10.298, 21.891], [8.361, 3.299, 23.278], [8.193, 8.55, 17.16], [4.629, 7.759, 17.863], [7.076, 6.893, 17.825], [1.636, 3.296, 21.892], [4.404, 8.548, 23.655], [6.883, 3.3, 21.895], [9.608, 3.307, 21.691], [4.404, 1.549, 23.656], [3.138, 9.28, 19.454], [5.771, 5.05, 22.186], [4.361, 10.301, 21.698], [2.168, 10.043, 17.053], [8.251, 1.855, 19.454], [1.636, 6.796, 21.894], [1.961, 1.544, 23.706], [9.656, 1.551, 23.644], [0.703, 4.66, 19.961], [0.522, 5.046, 22.177], [7.315, 0.382, 14.94], [7.215, 8.55, 23.706], [1.96, 5.043, 23.707], [10.269, 0.108, 17.948], [7.634, 10.3, 18.089], [5.762, 5.545, 19.967], [2.039, 3.725, 18.41], [0.526, 8.545, 22.175], [4.357, 6.801, 21.7], [3.846, 10.046, 14.947], [9.423, 9.356, 15.637], [0.161, 3.218, 17.828], [5.437, 0.794, 15.064], [0.263, 1.427, 20.084], [9.195, 10.395, 19.59], [0.526, 1.545, 22.174], [7.216, 1.548, 23.705], [1.591, 1.038, 14.909], [9.694, 7.223, 17.064], [1.657, 0.121, 18.903], [6.562, 1.739, 18.306], [1.961, 8.547, 23.706], [2.88, 5.55, 19.051], [6.885, 6.798, 21.896], [1.638, 10.296, 21.889], [7.516, 6.663, 19.741], [8.646, 8.315, 19.316], [3.896, 6.372, 15.415], [9.654, 5.051, 23.651], [9.627, 3.362, 19.544], [9.656, 8.547, 23.646], [8.362, 6.797, 23.279], [4.356, 3.304, 21.7], [9.609, 6.8, 21.69], [7.214, 5.048, 23.709], [3.106, 3.295, 23.284], [8.362, 10.297, 23.276], [5.773, 1.548, 22.184], [9.612, 10.299, 21.69], [3.108, 10.295, 23.282], [0.514, 9.031, 19.962], [5.633, 6.819, 16.37], [5.574, 1.03, 19.86], [4.258, 6.771, 19.59], [3.108, 6.795, 23.284], [5.774, 8.549, 22.184], [4.916, 9.81, 18.953], [6.78, 8.22, 15.634], [8.632, 5.106, 19.439], [0.233, 7.55, 15.341], [1.549, 8.957, 14.605], [2.537, 4.33, 16.527], [5.838, 8.357, 20.068], [9.346, 7.077, 14.053], [10.44, 5.252, 12.826], [0.503, 6.909, 18.938], [7.438, 5.544, 13.54], [1.196, 0.69, 12.574], [2.62, 1.896, 18.754], [7.595, 2.633, 16.522], [8.05, 7.772, 11.509], [3.743, 7.984, 13.715], [8.125, 9.064, 13.723], [2.988, 3.157, 14.493], [9.517, 1.286, 15.937], [5.625, 3.454, 17.784]]}, "structure_after_r2SCAN": {"cell_angstrom": [10.5, 10.5, 29.0], "elements": "O Si O O Si Si O O O O O Si O Si O Si O O Si O O O O Si Si O Si O Si O Si O O O Si Si O O Si O O O Si O Si O Si Si Si O O O Si Si O O O Si O O O O O O O Si O O O O O O O O O Hf Hf O O O O O O O O Hf O O O O O O O Hf O O O O O O Hf Hf O O O O Hf O Hf Hf O O O Hf Hf O O O O Hf O O O Hf O Hf O O O Hf Hf Hf O Hf O Hf O Hf Hf Hf Hf O O Hf O O O O Na La Na La O O O Na La Na La O", "tags": "1000001100100110001011011011110010101011100100010011000011100010000010102122111222221221122212122111122111111221111212211121222222222211112211111111111111111111", "positions_angstrom": [[8.645, 9.419, 9.704], [5.124, 1.172, 6.313], [5.323, 3.706, 8.651], [8.865, 1.651, 6.016], [7.66, 2.62, 6.535], [10.136, 1.412, 6.986], [5.706, 7.396, 12.455], [5.161, 1.262, 12.96], [8.237, 4.099, 6.282], [4.528, 6.225, 8.657], [7.666, 1.396, 12.191], [8.641, 9.618, 8.143], [7.549, 8.554, 5.291], [2.709, 10.362, 15.305], [2.177, 3.238, 12.271], [0.167, 6.698, 8.677], [8.772, 8.165, 7.441], [3.753, 8.69, 9.118], [3.099, 10.09, 9.42], [9.89, 0.076, 7.864], [9.45, 2.16, 10.639], [5.457, 3.091, 15.12], [0.75, 8.021, 7.881], [9.431, 8.51, 10.809], [8.934, 2.433, 12.239], [2.434, 0.303, 8.177], [6.468, 8.218, 11.369], [10.292, 9.451, 11.75], [2.009, 3.559, 10.74], [3.229, 4.309, 9.99], [5.025, 7.752, 8.702], [9.002, 6.321, 5.473], [5.897, 1.71, 10.338], [10.246, 2.674, 8.015], [6.4, 4.012, 16.1], [6.013, 2.256, 8.848], [6.601, 5.501, 15.531], [3.163, 4.462, 7.254], [0.036, 2.783, 9.648], [0.517, 4.224, 10.315], [6.325, 9.845, 11.558], [3.552, 1.296, 5.933], [1.809, 5.321, 6.952], [3.042, 10.484, 10.893], [9.44, 5.14, 6.501], [1.423, 5.681, 8.504], [2.34, 0.419, 6.567], [2.619, 6.152, 15.671], [8.935, 7.883, 5.832], [7.305, 10.165, 7.418], [8.739, 3.944, 12.612], [1.617, 6.277, 14.377], [4.047, 4.688, 8.646], [1.264, 8.144, 6.332], [5.156, 1.198, 7.951], [0.493, 4.634, 6.231], [6.165, 7.936, 9.789], [6.171, 0.965, 11.778], [9.922, 1.618, 13.285], [9.471, 5.82, 7.978], [0.996, 1.225, 6.161], [10.416, 8.448, 5.428], [1.863, 7.195, 16.669], [2.024, 6.709, 6.085], [6.22, 2.295, 5.823], [6.49, 9.203, 6.37], [7.465, 2.416, 8.139], [5.609, 8.139, 7.226], [10.243, 7.253, 10.124], [2.268, 9.375, 6.044], [1.537, 2.132, 9.956], [5.518, 10.246, 5.636], [4.666, 5.501, 23.402], [5.496, 0.861, 17.177], [7.15, 10.75, 21.635], [8.625, 3.751, 23.022], [8.398, 8.996, 16.918], [4.827, 8.149, 17.621], [7.272, 7.355, 17.552], [1.9, 3.747, 21.636], [4.668, 8.999, 23.399], [7.147, 3.752, 21.639], [9.872, 3.759, 21.434], [4.668, 2.0, 23.399], [3.331, 9.6, 19.297], [6.035, 5.501, 21.929], [4.625, 10.752, 21.442], [2.361, 10.292, 16.858], [8.502, 2.313, 19.258], [1.9, 7.247, 21.638], [2.226, 1.995, 23.449], [9.92, 2.003, 23.388], [0.967, 5.07, 19.708], [0.787, 5.498, 21.921], [7.474, 0.811, 14.891], [7.48, 9.002, 23.45], [2.225, 5.495, 23.451], [10.539, 0.533, 17.735], [7.983, 10.861, 17.746], [5.995, 6.023, 19.712], [2.307, 4.073, 18.199], [0.79, 8.996, 21.919], [4.622, 7.253, 21.444], [4.268, 10.016, 14.979], [9.703, 9.776, 15.421], [0.408, 3.586, 17.608], [5.59, 1.082, 15.04], [0.527, 1.855, 19.836], [9.436, 10.851, 19.363], [0.79, 1.997, 21.918], [7.481, 2.0, 23.449], [2.33, 1.32, 14.659], [9.883, 7.661, 16.845], [1.885, 0.489, 18.688], [6.799, 2.205, 18.126], [2.226, 8.999, 23.45], [3.16, 5.89, 18.8], [7.149, 7.25, 21.64], [1.903, 10.748, 21.633], [7.714, 7.115, 19.46], [8.82, 8.803, 19.06], [4.083, 6.691, 15.232], [9.919, 5.503, 23.395], [9.861, 3.828, 19.305], [9.92, 8.999, 23.39], [8.626, 7.249, 23.023], [4.62, 3.756, 21.444], [9.873, 7.252, 21.434], [7.478, 5.5, 23.452], [3.371, 3.746, 23.028], [8.626, 10.749, 23.02], [6.037, 2.0, 21.928], [9.876, 10.751, 21.434], [3.372, 10.747, 23.025], [0.719, 9.45, 19.733], [5.814, 7.311, 16.097], [5.857, 1.583, 19.732], [4.435, 7.213, 19.33], [3.372, 7.246, 23.028], [6.038, 9.001, 21.927], [5.079, 10.345, 18.964], [7.042, 8.659, 15.351], [8.927, 5.609, 19.161], [0.452, 7.933, 15.14], [1.826, 9.324, 14.342], [2.709, 4.645, 16.295], [6.084, 8.835, 19.814], [9.583, 7.449, 13.877], [10.541, 5.412, 12.906], [0.663, 7.3, 18.729], [7.521, 5.828, 13.332], [1.495, 0.794, 12.568], [2.911, 2.223, 18.524], [7.814, 3.16, 16.384], [8.096, 7.895, 11.564], [3.786, 8.076, 13.451], [8.419, 9.6, 13.543], [3.281, 3.444, 14.311], [9.613, 1.714, 15.904], [5.79, 3.88, 17.608]]}, "run_times": ["melt and quench of 2 cells with the learned potential PET-MAD, 64 runs (160 atoms): 2,275 to 6,032 s each on 4 vCPUs (AMD EPYC, Intel Xeon).", "r²SCAN relaxation, 125 runs (160 atoms): 146 to 963 s each on 16 vCPUs (AMD EPYC, Intel Xeon).", "HSE06 single point, 4 runs (160 atoms): 442 to 851 s each on 16 vCPUs (AMD EPYC, Intel Xeon)."]}